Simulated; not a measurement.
{"material": "amorphous Hf₀.₇Sc₀.₃O₁.₈₅ on GaN", "family": "amorphous insulators on GaN and silicon carbide", "design": {"channel": "GaN", "host": "Hf", "guest": "Sc", "share": 0.3, "nitrogen": 0}, "what": "one cell of amorphous Hf₀.₇Sc₀.₃O₁.₈₅", "formula": "Hf24Sc10O63", "method": "Quenched from the melt with the learned potential PET-MAD, which also gave the vibrations, and relaxed with its cell in r²SCAN (our DFT code). The gap with vibrations is from one snapshot, so its difference from the gap at rest is noisy. A gap is at Γ. It passes over one filled level for every 20 anions, and up to as many empty ones that are spread over fewer than ten atoms. The optical permittivity is from r²SCAN in VASP.", "check_against_measurements": {"summary": "Barriers for holes were compared with 18 photoemission values from three groups, mostly of simple oxides on GaN. A change of insulator within one group's values was 0.63 eV off, against 1.03 eV for predicting no change, but among the metal oxides alone it was hardly better than predicting no change. Barriers for electrons failed the same check (1.6 eV off, no better than no change), and oxynitrides, the interface's own dipole and the other properties are unchecked.", "properties": {"barrier for holes": {"bar": "missed, with an error in a change of 0.63 eV, where 0.5 was allowed and predicting no change gives 1.03", "least_change_taken_as_resolved": "0.65 eV"}}, "failed": {"barrier for electrons": "an error in a change of 1.63 eV, against a bar of 0.50 and 1.60 for predicting no change"}}, "known_limit": "Against 12 measured cases on GaN and SiC, ten of this method's conduction edges were within about 0.8 eV, as often high as low. MgO's was about 3 eV too low, and that of an oxide of Al and Ti 1.5 eV too high. So a change in the barrier for electrons between insulators was no better than predicting none.", "caveats": ["By our own rule, a cell is partly crystallised if its cations' strongest Bragg peak is over half a perfect crystal's. Glassy ones have 0.15 to 0.4 of it, and some lie between.", "The hybrid's gaps of these glasses can miss those of real films by about 2 eV either way. Silica's is 9.9 eV against a measured 8.9 (Afanas'ev and Stesmans, 2000), and MgO's barriers on GaN are 2.3 eV for holes and 0.1 for electrons, against a measured 1.2 and 2.8 (Supardan and colleagues, 2019)."], "quench_ps": 13.8, "partly_crystallised": false, "density_g_cm3": 7.727, "optical_permittivity_zz": 4.205, "gap_ev": {"r2scan": 4.595, "hse06": 5.713, "dielectric_dependent_pbe0": 6.36, "dielectric_dependent_pbe0_with_vibrations": 6.189}, "cations": {"Hf": {"anions_around": 6.375, "median_bond_angstrom": 2.112}, "Sc": {"anions_around": 5.8, "median_bond_angstrom": 2.113}}, "largest_force_left_ev_angstrom": 0.054, "structure_from_learned_potential": {"lattice_angstrom": [[10.68, 0.0, 0.0], [0.0, 10.68, 0.0], [0.0, 0.0, 10.68]], "sites_fractional": [["Hf", 0.0718, 0.7407, 0.7899], ["O", 0.0978, 0.584, 0.4719], ["Hf", 0.7656, 0.4716, 0.1151], ["O", 0.6228, 0.5739, 0.4441], ["O", 0.5203, 0.2675, 0.0705], ["O", 0.9203, 0.7358, 0.1491], ["Hf", 0.2059, 0.0128, 0.2406], ["Hf", 0.571, 0.6945, 0.6008], ["Hf", 0.783, 0.4606, 0.7631], ["Hf", 0.0705, 0.4396, 0.6082], ["Hf", 0.3143, 0.2573, 0.5201], ["Sc", 0.8574, 0.9053, 0.5438], ["Sc", 0.8484, 0.7428, 0.979], ["O", 0.4504, 0.5684, 0.8746], ["O", 0.375, 0.3776, 0.3834], ["O", 0.8009, 0.0355, 0.7008], ["O", 0.5936, 0.0995, 0.8657], ["O", 0.3879, 0.9383, 0.2956], ["Hf", 0.4302, 0.1566, 0.7871], ["O", 0.7035, 0.8465, 0.9274], ["O", 0.7523, 0.2896, 0.6764], ["O", 0.8717, 0.1846, 0.9306], ["O", 0.9618, 0.3837, 0.7846], ["O", 0.1192, 0.5695, 0.2098], ["Sc", 0.205, 0.4234, 0.2812], ["O", 0.212, 0.0929, 0.4325], ["Hf", 0.7613, 0.4382, 0.4413], ["O", 0.3232, 0.1613, 0.2083], ["O", 0.1348, 0.3313, 0.9741], ["Sc", 0.6896, 0.2124, 0.9863], ["O", 0.4595, 0.1519, 0.4424], ["O", 0.0221, 0.2542, 0.6043], ["O", 0.6181, 0.5253, 0.6929], ["O", 0.6898, 0.3959, 0.9325], ["O", 0.1532, 0.6494, 0.9651], ["Hf", 0.4747, 0.4502, 0.023], ["O", 0.1525, 0.3454, 0.4506], ["O", 0.5231, 0.7877, 0.7695], ["O", 0.3975, 0.331, 0.8753], ["O", 0.7853, 0.2763, 0.1482], ["Hf", 0.4186, 0.9709, 0.4875], ["O", 0.5116, 0.8094, 0.4659], ["O", 0.6889, 0.6199, 0.0196], ["O", 0.8339, 0.5188, 0.2907], ["Hf", 0.521, 0.6277, 0.289], ["O", 0.3319, 0.4002, 0.1333], ["O", 0.7547, 0.9891, 0.1799], ["Hf", 0.1424, 0.9868, 0.628], ["O", 0.3034, 0.1037, 0.6495], ["O", 0.8669, 0.2754, 0.3998], ["Sc", 0.2827, 0.2324, 0.0343], ["O", 0.5336, 0.0285, 0.6441], ["O", 0.0002, 0.0548, 0.2775], ["O", 0.1251, 0.1086, 0.0741], ["O", 0.9915, 0.8582, 0.9184], ["O", 0.2582, 0.3848, 0.6558], ["O", 0.6175, 0.7681, 0.2295], ["Hf", 0.9149, 0.1805, 0.746], ["O", 0.0757, 0.2925, 0.2408], ["O", 0.4787, 0.8894, 0.0305], ["O", 0.2076, 0.8841, 0.0968], ["O", 0.9328, 0.4513, 0.0455], ["Hf", 0.4764, 0.2727, 0.2632], ["O", 0.1252, 0.5656, 0.74], ["Hf", 0.0347, 0.1949, 0.4153], ["Hf", 0.1491, 0.9769, 0.9365], ["Sc", 0.2334, 0.6971, 0.1357], ["O", 0.882, 0.7981, 0.3923], ["Hf", 0.6572, 0.9355, 0.7688], ["Sc", 0.6342, 0.1769, 0.5616], ["O", 0.209, 0.8696, 0.7903], ["Hf", 0.2379, 0.7059, 0.4595], ["O", 0.7324, 0.0473, 0.4532], ["Hf", 0.5517, 0.934, 0.1888], ["O", 0.1437, 0.8029, 0.3245], ["Hf", 0.5397, 0.7315, 0.953], ["O", 0.3116, 0.088, 0.9121], ["O", 0.7243, 0.8052, 0.6383], ["Hf", 0.064, 0.491, 0.9171], ["O", 0.5796, 0.4628, 0.2013], ["O", 0.9032, 0.6182, 0.8442], ["O", 0.8712, 0.4948, 0.5821], ["O", 0.3375, 0.6367, 0.3217], ["O", 0.2739, 0.8685, 0.548], ["O", 0.6391, 0.2935, 0.3944], ["Sc", 0.99, 0.2543, 0.0794], ["O", 0.0249, 0.8237, 0.6303], ["O", 0.3893, 0.6125, 0.5984], ["O", 0.4316, 0.6383, 0.0987], ["Hf", 0.7543, 0.1478, 0.2975], ["Sc", 0.9024, 0.896, 0.2403], ["Hf", 0.421, 0.466, 0.7169], ["O", 0.9915, 0.0387, 0.5296], ["O", 0.0692, 0.074, 0.7852], ["O", 0.5791, 0.116, 0.2379], ["O", 0.4806, 0.2908, 0.6449], ["Sc", 0.9829, 0.6507, 0.3131]]}, "structure_after_r2scan": {"lattice_angstrom": [[10.592, -0.043, -0.271], [-0.043, 10.714, -0.072], [-0.271, -0.072, 10.88]], "sites_fractional": [["Hf", 0.0643, 0.7349, 0.794], ["O", 0.111, 0.5923, 0.486], ["Hf", 0.7747, 0.4733, 0.1183], ["O", 0.622, 0.5767, 0.443], ["O", 0.52, 0.2653, 0.0657], ["O", 0.924, 0.7384, 0.1553], ["Hf", 0.2038, 0.0339, 0.2319], ["Hf", 0.5655, 0.692, 0.5974], ["Hf", 0.7827, 0.4572, 0.7618], ["Hf", 0.0746, 0.4416, 0.6074], ["Hf", 0.318, 0.2636, 0.5138], ["Sc", 0.8516, 0.9102, 0.5415], ["Sc", 0.8549, 0.7425, 0.9832], ["O", 0.4528, 0.5681, 0.8743], ["O", 0.3757, 0.3745, 0.3786], ["O", 0.7993, 0.038, 0.6968], ["O", 0.5932, 0.0963, 0.86], ["O", 0.3826, 0.9482, 0.2988], ["Hf", 0.4279, 0.1529, 0.78], ["O", 0.71, 0.8434, 0.9195], ["O", 0.7497, 0.2876, 0.6776], ["O", 0.8685, 0.1881, 0.9258], ["O", 0.9612, 0.3809, 0.7873], ["O", 0.1134, 0.5569, 0.2121], ["Sc", 0.2062, 0.4131, 0.2725], ["O", 0.2218, 0.1087, 0.4155], ["Hf", 0.764, 0.4435, 0.4355], ["O", 0.3282, 0.1688, 0.1962], ["O", 0.1388, 0.3326, 0.9779], ["Sc", 0.688, 0.2163, 0.981], ["O", 0.4626, 0.153, 0.4465], ["O", 0.0209, 0.2562, 0.6035], ["O", 0.6162, 0.5272, 0.6929], ["O", 0.6857, 0.4001, 0.9322], ["O", 0.1461, 0.6508, 0.9755], ["Hf", 0.4804, 0.4512, 0.0204], ["O", 0.1488, 0.3516, 0.4478], ["O", 0.5251, 0.7843, 0.7662], ["O", 0.3996, 0.3286, 0.8702], ["O", 0.7883, 0.275, 0.1447], ["Hf", 0.3941, 0.9803, 0.4888], ["O", 0.4616, 0.7987, 0.4815], ["O", 0.6949, 0.6253, 0.031], ["O", 0.8395, 0.5224, 0.2931], ["Hf", 0.5248, 0.6255, 0.2781], ["O", 0.3411, 0.402, 0.1305], ["O", 0.7465, 0.9901, 0.1851], ["Hf", 0.133, 0.9772, 0.6448], ["O", 0.2968, 0.0998, 0.6391], ["O", 0.8724, 0.2821, 0.3925], ["Sc", 0.2923, 0.2332, 0.0228], ["O", 0.5277, 0.0258, 0.64], ["O", 0.0014, 0.0504, 0.2765], ["O", 0.1258, 0.1095, 0.0634], ["O", 0.9959, 0.8551, 0.9226], ["O", 0.2591, 0.3822, 0.6538], ["O", 0.6106, 0.783, 0.2625], ["Hf", 0.9175, 0.1843, 0.7464], ["O", 0.0815, 0.2745, 0.2387], ["O", 0.4875, 0.885, 0.0338], ["O", 0.2113, 0.8894, 0.104], ["O", 0.9351, 0.4464, 0.0437], ["Hf", 0.481, 0.2805, 0.2574], ["O", 0.1236, 0.5611, 0.75], ["Hf", 0.0362, 0.1932, 0.4176], ["Hf", 0.1553, 0.9697, 0.9409], ["Sc", 0.2218, 0.699, 0.1535], ["O", 0.8893, 0.8001, 0.3979], ["Hf", 0.6576, 0.935, 0.7637], ["Sc", 0.6319, 0.1738, 0.5573], ["O", 0.2065, 0.8609, 0.7941], ["Hf", 0.2659, 0.7014, 0.4635], ["O", 0.737, 0.0538, 0.4492], ["Hf", 0.5449, 0.939, 0.1968], ["O", 0.1507, 0.7772, 0.3174], ["Hf", 0.5456, 0.7328, 0.9497], ["O", 0.3151, 0.0854, 0.9046], ["O", 0.7111, 0.8134, 0.6236], ["Hf", 0.0643, 0.4892, 0.922], ["O", 0.5905, 0.4586, 0.1989], ["O", 0.8986, 0.615, 0.8471], ["O", 0.8702, 0.4933, 0.5845], ["O", 0.344, 0.6281, 0.3132], ["O", 0.2439, 0.8733, 0.5374], ["O", 0.6417, 0.2966, 0.3942], ["Sc", 0.991, 0.2525, 0.0739], ["O", 0.9995, 0.8305, 0.6508], ["O", 0.3834, 0.6019, 0.5995], ["O", 0.4469, 0.6369, 0.0955], ["Hf", 0.755, 0.152, 0.2949], ["Sc", 0.895, 0.8934, 0.2472], ["Hf", 0.4246, 0.462, 0.7209], ["O", 0.9997, 0.0361, 0.5262], ["O", 0.0682, 0.074, 0.7934], ["O", 0.5752, 0.1215, 0.2407], ["O", 0.4807, 0.2888, 0.6461], ["Sc", 0.9981, 0.6548, 0.3252]]}, "run_times": ["r²SCAN and HSE06 on the channel's crystal in our DFT code (4 atoms): 11 s on 16 vCPUs (Intel Xeon).", "melt, quench and vibrations of the glass with PET-MAD, 6 runs (97 atoms): 1,925 to 2,149 s each on 4 vCPUs (AMD EPYC).", "r²SCAN relaxation of the glass in our DFT code, 6 runs (97 atoms): 108 to 354 s each on 16 vCPUs (AMD EPYC, Intel Xeon).", "levels of the glass in our DFT code, once with HSE06 and twice with dielectric-dependent PBE0, 6 runs (97 atoms): 325 to 1,279 s each on 16 vCPUs (AMD EPYC, Intel Xeon).", "melt and quench of the insulator on the channel with PET-MAD, 10 runs (291 atoms): 1,119 to 1,877 s each on 16 vCPUs (AMD EPYC).", "r²SCAN relaxation of the stack in our DFT code, 10 runs (381 atoms): 433 to 1,023 s each on 16 vCPUs (AMD EPYC, Intel Xeon)."]}